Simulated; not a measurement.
{"title": "In in place of Al, by its depth in AlN(000-1)-2×2 with Al adatoms", "sort": "surface segregation", "process": "epitaxy on AlN from the vapour, or its doping, pretreatment or contamination", "equation": "In (deep) + Al (shallow) → In (shallow) + Al (deep)", "surface": "AlN(000-1)-2×2 with Al adatoms: the face that ends in N, with one adatom over a hollow and one rest atom in each 2×2 unit. It is clean.", "series": [{"series": "surface segregation, as the crystal changes (dopant: In; its sublattice: cation sites; face: (000-1)-2×2 with metal adatoms; cover: none)", "what_changes": "the crystal", "here": "AlN"}, {"series": "surface segregation, as the face changes (dopant: In; its sublattice: cation sites; crystal: AlN; cover: none)", "what_changes": "the face", "here": "(000-1)-2×2 with metal adatoms"}, {"series": "surface segregation, as the dopant changes (its sublattice: cation sites; crystal: AlN; face: (000-1)-2×2 with metal adatoms; cover: none)", "what_changes": "the dopant", "here": "In"}], "method": {"slab": "The slab has 10 atomic layers, and was built at the bulk's r²SCAN+rVV10 lattice constants. Its lowest two layers are held, as is the underside's ending of H on three dangling bonds in four and NH₃ on the fourth. The top's reconstruction and cover were chosen, and weren't tested against others. The dopant was relaxed from the lattice's sites. No other form, such as an interstitial, was searched for. For this record DFT relaxed all but the 45 held atoms of the slab's 144 (Al₆₂InN₆₃H₁₈), in a periodic cell of 10.75 by 10.75 Å at 120° (1.00 nm²) that is 27.5 Å high.", "dft": "Plane-wave PAW DFT in our DFT code, with a cutoff of 510 eV (around which the plane waves fade out), a 2×2 mesh of k-points shifted from Γ by 0.5 and 0.5 of a step, Gaussian smearing of 0.02 eV and a dipole correction. Structures were converged on r²SCAN+rVV10's own forces, to 0.03 eV/Å unless a doubt says otherwise, by our optimiser, in which a learned potential only chooses the next point. Each energy is then a single point with a search for lower electronic states, magnetic ones included. The values in HSE06-D3(BJ), rev-vdW-DF2, RPBE and ωB97M-V are such single points on r²SCAN+rVV10's structures, and not those methods' own minima or saddles. RPBE has no dispersion term, so can put a state that dispersion binds, as it does a large adsorbed molecule, far too high.", "search": "Each slab was relaxed by DFT from the built lattice, with no search for rebuilt forms, so a lower form may exist."}, "known_errors": ["This sort of step missed our check against measurements. Against 6 measured segregation enthalpies on Si(001) and Ge(001), r²SCAN+rVV10 was off by 0.29 eV on average (53% of their mean size), and too low in 4. On the same structures the error was 0.30 eV (53%) in HSE06-D3(BJ), 0.26 eV (47%) in rev-vdW-DF2, 0.28 eV (51%) in RPBE. Of 9 differences over 0.3 eV between those cases, r²SCAN+rVV10 had the right sign in 8, and was off by 0.39 eV (72%) on average. The references are all one laboratory's, from growth that may not have reached equilibrium, and no compound was checked.", "On our structures, mostly of non-metals, VASP's single points repeated 133 of r²SCAN+rVV10's barriers to 0.008 eV on average (1% of their mean size), and 159 reaction energies to 0.012 eV (1%). A finer k-mesh moved such values by under 0.01 eV on average (under 1%), and by 0.17 eV at most.", "Segregation energies can depend more on the k-mesh than that average, where the dopant gives a carrier. A dopant can also give its carrier to the surface's own states, and its energy then needn't have levelled off by the deep reference's layer.", "Energies are electronic ones, extrapolated to no smearing, with no zero-point, thermal or entropy terms and no spin–orbit coupling. They hold for this slab and coverage, and the slab's size wasn't varied for this case."], "values": [{"quantity": "segregation energy to an adatom's place", "definition": "The neutral slab's energy with the In atom there, less that with it in the sixth atomic layer, so it's negative where the shallower site is favoured. There is one In atom to 100 Å² of the face, so neither state is the dilute bulk's. Where a layer has several such sites, the lowest counts.", "eV": {"r²SCAN+rVV10": -1.48, "HSE06-D3(BJ)": -1.26, "rev-vdW-DF2": -1.7, "RPBE": -1.8}, "agreement": "The slab's 3 methods with dispersion agree on the sign, and span 0.44 eV, or 30% of r²SCAN+rVV10's value. RPBE, without dispersion, has the same sign as r²SCAN+rVV10."}, {"quantity": "segregation energy to the second atomic layer", "definition": "As for the value before, at this site.", "eV": {"r²SCAN+rVV10": -1.28, "HSE06-D3(BJ)": -1.31, "rev-vdW-DF2": -1.2, "RPBE": -1.22, "ωB97M-V": -1.3}, "agreement": "The slab's 4 methods with dispersion agree on the sign, and span 0.11 eV, or 9% of r²SCAN+rVV10's value. RPBE, without dispersion, has the same sign as r²SCAN+rVV10."}, {"quantity": "segregation energy to the fourth atomic layer", "definition": "As for the value before, at this site.", "eV": {"r²SCAN+rVV10": -0.04, "HSE06-D3(BJ)": -0.04, "rev-vdW-DF2": -0.04, "RPBE": -0.05, "ωB97M-V": -0.05}, "agreement": "The slab's 4 methods with dispersion agree on the sign, and span 0.01 eV. RPBE, without dispersion, has the same sign as r²SCAN+rVV10."}], "states": {"about": "All of these are r²SCAN+rVV10's, unless a key names another method. An atom's number is its place in the cell, and a bonded neighbour is any atom within about 1.3 times the sum of the covalent radii, which at a saddle can be a mere contact. A slab's gap and edges are those of the whole thin slab at its k-points, surface states and underside included, so they aren't the material's own. Those points omit Γ, so they can overstate even the slab's gap, and serve only to compare states. The dipole is the whole cell's, and is positive where its positive end is on top.", "each": [{"state": "In in an adatom's place", "formula": "Al₆₂InN₆₃H₁₈", "forms_relaxed_by_dft": 1, "bonded_neighbours_Å": {"In143": "N5 2.21, N8 2.21, N10 2.21"}, "bader_charges_e": {"In143": 1.18}, "gap_eV": {"r²SCAN+rVV10": 0.13, "HSE06-D3(BJ)": 0.43}, "band_edges_from_the_vacuum_eV": {"r²SCAN+rVV10": {"highest_filled": -4.11, "lowest_empty": -3.99}, "HSE06-D3(BJ)": {"highest_filled": -4.11, "lowest_empty": -3.68}}, "dipole_e_Å": 1.11, "positions_Å": "N5 1.82 3.15 18.85; N8 4.43 4.66 18.85; N10 1.82 6.16 18.85; In143 2.69 4.66 20.22"}, {"state": "In in the second atomic layer", "formula": "Al₆₂InN₆₃H₁₈", "forms_relaxed_by_dft": 2, "bonded_neighbours_Å": {"In15": "N3 2.12, N5 2.12, N1 2.12, N27 2.26"}, "bader_charges_e": {"In15": 1.66}, "gap_eV": {"r²SCAN+rVV10": 1.41, "HSE06-D3(BJ)": 2.01}, "band_edges_from_the_vacuum_eV": {"r²SCAN+rVV10": {"highest_filled": -3.97, "lowest_empty": -2.55}, "HSE06-D3(BJ)": {"highest_filled": -4.28, "lowest_empty": -2.27}}, "dipole_e_Å": 1.19, "positions_Å": "N1 1.94 -0.26 19.03; N3 -1.20 1.55 19.03; N5 1.94 3.36 19.03; In15 0.90 1.55 18.68; N27 0.90 1.55 16.42"}, {"state": "In in the fourth atomic layer", "formula": "Al₆₂InN₆₃H₁₈", "forms_relaxed_by_dft": 2, "bonded_neighbours_Å": {"In41": "N31 2.09, N30 2.09, N53 2.10, N27 2.13"}, "bader_charges_e": {"In41": 1.55}, "gap_eV": {"r²SCAN+rVV10": 1.6, "HSE06-D3(BJ)": 2.21}, "band_edges_from_the_vacuum_eV": {"r²SCAN+rVV10": {"highest_filled": -4.22, "lowest_empty": -2.62}, "HSE06-D3(BJ)": {"highest_filled": -4.55, "lowest_empty": -2.34}}, "dipole_e_Å": 1.06, "positions_Å": "N27 0.79 1.37 16.64; N30 3.76 3.10 16.40; N31 0.80 4.81 16.40; In41 1.77 3.06 15.79; N53 1.79 3.10 13.69"}, {"state": "In in the sixth atomic layer", "formula": "Al₆₂InN₆₃H₁₈", "forms_relaxed_by_dft": 2, "bonded_neighbours_Å": {"In66": "N78 2.09, N52 2.09, N53 2.10, N56 2.10"}, "bader_charges_e": {"In66": 1.56}, "gap_eV": {"r²SCAN+rVV10": 1.58, "HSE06-D3(BJ)": 2.18}, "band_edges_from_the_vacuum_eV": {"r²SCAN+rVV10": {"highest_filled": -4.19, "lowest_empty": -2.61}, "HSE06-D3(BJ)": {"highest_filled": -4.52, "lowest_empty": -2.33}}, "dipole_e_Å": 1.07, "positions_Å": "N52 4.57 1.39 13.95; N53 1.59 3.09 13.98; N56 4.60 4.83 13.98; In66 3.58 3.12 13.30; N78 3.59 3.10 11.21"}]}, "run_times": ["r²SCAN+rVV10 relaxation in our DFT code, with the learned potential PET-MAD choosing the steps, 7 runs (144 atoms): 64 to 227 s each on 16 vCPUs (AMD EPYC, Intel Xeon).", "r²SCAN+rVV10 single point in our DFT code, with a search for lower electronic states, 7 runs (144 atoms): 82 to 174 s each on 16 vCPUs (AMD EPYC, Intel Xeon).", "rev-vdW-DF2 single point in our DFT code, with a search for lower electronic states, 4 runs (144 atoms): 52 to 137 s each on 16 vCPUs (AMD EPYC, Intel Xeon, Intel Xeon 6975P-C).", "RPBE single point in our DFT code, with a search for lower electronic states, 4 runs (144 atoms): 39 to 77 s each on 16 vCPUs (AMD EPYC).", "HSE06-D3(BJ) single point in our DFT code, with a search for lower electronic states, 4 runs (144 atoms): 459 to 1,786 s each on 16 vCPUs (AMD EPYC, Intel Xeon, Intel Xeon 6975P-C).", "ωB97M-V single point in our DFT code, with a search for lower electronic states, 3 runs (144 atoms): 1,372 to 1,665 s each on 16 vCPUs (AMD EPYC)."]}